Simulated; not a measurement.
{"formula": "Cu4AuZn", "space_group": "P6/mmm", "property": "plasma frequency and Fermi velocity", "method": {"name": "r²SCAN", "program": "The DFT code and BoltzTraP2 26.3.1", "known_error": "In our tests on 28 metals, its plasma frequencies missed the measured ones by 13% in the median and were mostly too high, most of all in the magnets Fe and FeSn, at 1.7 and 2.6 times the measured."}, "notes": ["BoltzTraP2 interpolated the bands from 520 irreducible k-points. The sums over the Fermi surface are at 300 K, without spin–orbit coupling. The plasma frequency is Drude's, unscreened. All electrons are taken to have one mean free path λ, which isn't calculated. Correlations that make electrons heavier are left out."], "structure": {"cell": {"a": 4.171, "c": 5.15}, "sites": [["Cu", "4h", "1/3", "2/3", 0.2563], ["Au", "1a", 0, 0, 0], ["Zn", "1b", 0, 0, 0.5]], "relaxed_in": "r²SCAN", "starting_structure": "a calculated one from the Alexandria database"}, "values": {"plasma_frequency_eV": 8.04, "rms_fermi_velocity_1e5_m_per_s": 10.7, "resistivity_times_mean_free_path_1e-16_ohm_m2": 8.22, "lowest_plasma_frequency_eV": 8.01, "highest_plasma_frequency_eV": 8.11, "resistivity_times_mean_free_path_along_best_axis_1e-16_ohm_m2": 7.73, "resistivity_times_mean_free_path_along_worst_axis_1e-16_ohm_m2": 8.49}, "ground_state": {"method": "r²SCAN", "program": "dft", "energy_above_hull_meV_per_atom": 54, "magnetic_order": "none"}, "notes_on_the_results": {"notes": ["The plasma frequency is 8.01 eV in the ab plane and 8.11 along c, with a root mean square of 8.04. On their own k-mesh, these sums have 0.28 states per eV and atom at the Fermi level.", "The resistivity times λ is 8.49 × 10⁻¹⁶ Ω m² in the ab plane and 7.73 along c, with a harmonic mean of 8.22.", "The remaining notes are on the crystal's structure and ground state.", "Another structure of this formula, one from Alexandria in space group P2_1/m, lies 45 meV per atom below the crystal."]}, "run_times": {"this_property": ["r²SCAN single point with band energies, 4 runs (6 atoms, 800 k-points): from 16 s (bands at 80 k-points) to 36 s (bands at 320 k-points) on 4 vCPUs (Intel Xeon), summing to 96 s.", "r²SCAN single point with band energies (6 atoms, 800 k-points, bands at 520 k-points): 10 s on 16 vCPUs (Intel Xeon).", "BoltzTraP2, band interpolation and Boltzmann transport, 3 runs (6 atoms, 4 bands): from 7 s (80 irreducible k-points) to 9 s (520 irreducible k-points) on 4 vCPUs (AMD EPYC), summing to 24 s.", "Together these used 11 vCPU-minutes."]}}